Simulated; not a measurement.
{"what": "The least recoil energy that knocks MoO off a surface, as in sputtering and in the ion step of plasma atomic layer etching", "surface": "a monolayer of MoS₂, then modified (S replaced by 2 O: 8 in the cell, or 5.7 per nm²)", "kick": "It's given to the group MoO, led by its Mo, with ligands that it shared with its neighbours, along the outward normal. All its atoms get the same velocity, whereas a real collision usually hits one. Of a recoil of the Mo alone, only 86% would be the motion of the group as a whole, so its threshold could be quite different.", "series": "Other records change the material, its ending, the modifier, its coverage, the kicked atoms or the angle.", "method": "Born–Oppenheimer molecular dynamics in plane-wave PAW DFT, with r²SCAN in VASP, a cutoff of 400 eV and no dipole correction. It has Γ alone, Gaussian smearing of 0.08 eV, whose free energy it follows, and the PAW files Mo, O and S.", "search": "The kicked atoms are given one common velocity, and the rest start still, at 0 K. Velocity Verlet moves them on VASP's forces, with no thermostat and a time step that keeps each move under about 0.1 Å. As bonds stretch, the electrons are solved again from spin-polarised starts, and a lower state is taken. A trial near the threshold then goes back to about where that state became the lower. The energy that it still gains is added to the outward motion of the kicked atoms and their ligands. A trial ends once the leading atom has turned back, or has come clear, with whatever it carries, by 2.5 Å more than the covalent radii's sum and at least 4 Å, or by 0.8 Å less once it's over the whole slab and pulled by under 0.2 eV/Å. One that does neither in 1.6 ps or 700 steps, or that nears the slab's next image, counts as not leaving. One that is clear counts as leaving if it has energy to spare. That is its kinetic energy along the normal, less the binding that remains and the numerical drift of the total energy, of which a hot molecule, or one with atoms that weren't kicked, is charged only its rise's share. The binding comes from the slab and the fragment calculated apart, each neutral and as it stands. Kicks are tried until one that takes it off and one that doesn't lie within 6%. That assumes that a stronger kick never does less, which can fail where the atom runs into others or can take them with it. Where that seemed likely, a weaker kick was tried too.", "limits": "This is one site and one direction, and counts only the first flight. What leaves is taken to be neutral, and the electrons stay in their lowest state that was found. Their total spin is free to change, which a real flight may be too quick for, and would then cost more. There are no vibrations, which would spread the threshold, and no spin–orbit coupling, which would lower it for a heavy open-shell atom. It isn't the ion energy at which sputtering begins, since an ion passes on only part of its energy, and that has to be turned outwards.", "check_against_measurements": "Three thresholds in r²SCAN were checked against electron-beam damage. A threshold's largest part is the energy to free an atom, which was checked by 24 elements' cohesive energies, without zero-point or spin–orbit terms. In r²SCAN those are a mean of 0.36 eV (6%) off, and the differences between elements 0.51 eV (25%), of which 94% have the right sign. The three thresholds meet the marks that were set beforehand, and those differences miss theirs, of 20%. Neither check has a surface of this sort, so it's unchecked.", "slab": "Mo₁₆O₁₆S₂₄, over 140 Å². The sheet has the bulk crystal's lattice, and hangs free. The modified layer is the lowest, in r²SCAN+rVV10 in our DFT code, of those that learned potentials proposed after 33,005 trial structures. A plasma leaves a layer that is less ordered, and often thicker. Its lattice is r²SCAN+rVV10's, from our DFT code. Its free atoms were relaxed in r²SCAN in VASP, to a largest force of 0.03 eV/Å.", "threshold_in_r²SCAN": {"eV": 21.1, "between_eV": [20.54, 21.67], "found": "as the middle of those two kicks, to within 2.7%", "the_Mo_leaves_just_above_it_as": "MoO", "ratio_to_the_frozen_removal_energy": 1.46}, "the_kicked_atoms": {"about": "In r²SCAN, before the kick. Bonds are judged by distance, up to 1.25 times the covalent radii's sum, but none is counted between a compound's cations, and only one for an H on a non-metal. Bader's charges scatter by about 0.1 e between like atoms.", "kicked_mass_Da": 111.9, "depth_of_the_Mo_under_the_highest_atom_Å": 3.67, "bonds_to_the_rest_Å": {"Mo–S": [2.4, 2.4, 2.4], "Mo–O": [2.11, 2.12], "O–Mo": [2.02, 2.04]}, "bonds_within_the_group_Å": {"Mo–O": [2.12]}, "in_the_way": "Going straight, a kicked Mo would pass 1.78 Å from O 55. They're 2.12 Å apart at rest, and their covalent radii sum to 2.20. So it probably has to squeeze past, and the threshold may not be a measure of its bonds alone.", "Bader_charges_e": {"the_kicked_Mo": 1.47, "the_whole_group": 0.58, "mean_of_the_atoms_that_hold_it": {"Mo": 1.43, "O": -0.92, "S": -0.53}}, "the_slab's_gap_on_these_k_points_eV": 1.0}, "frozen_removal_energy": {"about": "The energy to take the kicked atoms far away with every atom frozen, theirs and the slab's, as single points on the r²SCAN structure. The slab and the free atoms are each neutral, and each the lowest that a few starting spins led to. The other methods start from r²SCAN's electronic states, and only rVV10 has long-range dispersion. Nothing relaxes, so it's more than a desorption energy.", "eV": {"r²SCAN": 14.46, "r²SCAN+rVV10": 14.92, "PBEsol": 15.69, "RPBE": 12.87, "HSE06": 14.41}, "the_methods": "agree that it costs energy", "spread_eV": 2.81, "spread_%_of_r²SCAN's": 19.5, "moments_in_r²SCAN_μB": {"free MoO": 4, "the slab that is left": 0.0}}, "trials_in_r²SCAN": [{"kick_eV": 20.54, "outcome": "the Mo turned back", "after_fs": 365, "steps_calculated": 210, "highest_rise_of_the_group's_centre_Å": 7.69, "gained_by_changes_of_spin_state_eV": 0.06, "drift_of_the_total_energy_%_of_the_kick": 1.1}, {"kick_eV": 21.67, "outcome": "MoO leaves", "after_fs": 388, "steps_calculated": 223, "highest_rise_of_the_group's_centre_Å": 9.44, "kinetic_energy_along_the_normal_eV": 0.63, "binding_that_remains_eV": 0.37, "spare_eV": 0.15, "gained_by_changes_of_spin_state_eV": 0.04, "drift_of_the_total_energy_%_of_the_kick": 1.0}, {"kick_eV": 22.96, "outcome": "MoO leaves", "after_fs": 217, "steps_calculated": 143, "highest_rise_of_the_group's_centre_Å": 8.43, "kinetic_energy_along_the_normal_eV": 4.59, "binding_that_remains_eV": 0.54, "spare_eV": 3.99, "gained_by_changes_of_spin_state_eV": 0.01, "drift_of_the_total_energy_%_of_the_kick": 0.4}, {"kick_eV": 25.67, "outcome": "MoO leaves", "after_fs": 161, "steps_calculated": 102, "highest_rise_of_the_group's_centre_Å": 7.65, "kinetic_energy_along_the_normal_eV": 9.43, "binding_that_remains_eV": 0.49, "spare_eV": 8.91, "gained_by_changes_of_spin_state_eV": 0.05, "drift_of_the_total_energy_%_of_the_kick": 0.1}], "the_slowest_flight_that_left": {"about": "In r²SCAN, after the kick of 21.67 eV. The rise, the kinetic energy and the pull are along the normal, for the centre of mass of the kicked atoms with any ligands that hung on them, less any that have broken away. Their moment is that within the PAW spheres, which hold only part of it.", "columns": ["fs", "rise_Å", "kinetic_energy_eV", "the_cell's_potential_energy_eV", "pull_back_eV_per_Å", "moment_μB"], "rows": [[8.82, 0.52, 18.26, 3.22, 10.27, 0.0], [18.57, 1.03, 14.08, 5.94, 5.0, 0.8], [28.66, 1.52, 13.08, 6.29, 0.35, 1.33], [39.13, 2.01, 12.69, 6.45, 1.74, 1.75], [50.01, 2.51, 11.32, 8.35, 3.63, 2.23], [63.63, 3.08, 9.37, 9.02, 2.76, 2.32], [75.87, 3.56, 8.4, 10.17, 1.37, 2.17], [88.45, 4.03, 7.8, 10.82, 1.33, 2.65], [101.69, 4.5, 7.17, 10.87, 1.36, 2.66], [116.57, 5.01, 6.47, 11.55, 1.5, 2.32], [132.83, 5.54, 5.6, 12.59, 1.69, 2.74], [149.18, 6.03, 4.72, 11.6, 1.95, 2.58], [167.75, 6.52, 3.64, 12.27, 2.2, 2.64], [188.82, 7.01, 2.63, 13.3, 2.11, 2.77], [215.39, 7.51, 1.46, 12.4, 2.31, 2.6], [254.26, 8.02, 0.72, 14.73, 0.8, 2.58], [300.64, 8.5, 0.62, 14.98, -0.12, 2.7], [347.54, 9.01, 0.7, 14.52, 0.29, 2.96]], "hardest_pull_eV_per_Å": 10.27, "at_a_rise_of_Å": 0.52, "as_MoO_comes_clear": {"angle_from_the_normal_deg": 56, "kinetic_energy_of_its_sideways_motion_eV": 1.34, "kinetic_energy_of_its_rotation_and_vibration_eV": 1.45, "kinetic_energy_of_the_slab_eV": 3.97, "largest_move_of_an_atom_of_the_slab_Å": 5.11}}, "tests_of_the_method": {"The frozen removal energy in r²SCAN on a shifted 2×2 mesh": {"eV": 14.4, "difference_eV": -0.05, "difference_%": -0.4}}, "structure": {"about": "In Å, with atoms counted from 0.", "cell": [[12.693, 0.0, 0.0], [-6.346, 10.992, 0.0], [0.0, 0.0, 19.1]], "symbols": ["S", "S", "S", "S", "S", "S", "S", "S", "S", "S", "S", "S", "S", "S", "S", "S", "Mo", "Mo", "Mo", "Mo", "Mo", "Mo", "Mo", "Mo", "S", "S", "S", "O", "O", "O", "O", "Mo", "Mo", "Mo", "Mo", "Mo", "Mo", "Mo", "Mo", "S", "S", "O", "S", "O", "O", "O", "S", "O", "S", "O", "O", "O", "O", "O", "O", "O"], "positions": [[1.559, 0.967, 1.941], [0.019, 3.637, 1.986], [-1.565, 6.365, 1.919], [-3.201, 9.148, 1.993], [4.755, 0.929, 1.816], [3.13, 3.718, 2.057], [1.683, 6.475, 2.303], [0.012, 9.076, 2.02], [7.958, 0.904, 1.862], [6.311, 3.68, 1.974], [4.72, 6.454, 1.998], [3.2, 9.103, 1.994], [11.192, 0.993, 2.238], [9.535, 3.615, 1.883], [7.922, 6.42, 1.99], [6.308, 9.202, 2.069], [0.17, 1.902, 3.729], [-1.63, 4.543, 3.478], [-3.137, 7.272, 3.523], [-4.744, 10.145, 3.556], [3.228, 1.784, 3.466], [1.469, 4.545, 3.66], [-0.132, 7.244, 3.643], [-1.577, 10.139, 3.479], [1.629, 6.449, 6.439], [-3.128, 9.189, 5.085], [3.178, 3.585, 5.12], [-0.079, 3.708, 4.652], [-0.286, 1.467, 5.713], [1.792, 0.926, 4.616], [0.857, 6.026, 5.071], [3.334, 7.407, 3.777], [1.606, 10.104, 3.494], [-0.019, 12.76, 3.428], [-1.573, 15.613, 3.576], [6.344, 7.304, 3.562], [4.651, 10.074, 3.631], [3.037, 12.841, 3.548], [1.639, 15.519, 3.497], [4.746, 12.08, 6.355], [6.328, 9.184, 5.139], [1.483, 11.924, 4.566], [7.981, 6.342, 5.098], [3.161, 14.638, 4.59], [3.142, 9.256, 4.659], [2.823, 7.087, 5.778], [-0.005, 9.237, 5.089], [4.894, 10.916, 7.152], [0.047, 14.557, 5.073], [0.805, 7.392, 7.106], [1.967, 5.245, 7.109], [4.784, 0.913, 4.545], [4.907, 6.399, 4.675], [4.022, 13.191, 6.853], [4.0, 11.625, 4.987], [-1.691, 6.318, 4.63]], "held_atoms": [], "kicked_atoms": [17, 27], "direction_of_the_kick": [0, 0, 1], "moves_of_over_0.2_Å_by_the_end_of_the_trial_at_21.67_eV": {"S 0": [0.1, 0.1, 0.64], "S 1": [-0.17, 0.07, 1.38], "S 2": [0.17, 0.61, 0.25], "S 3": [0.11, 0.36, 0.51], "S 4": [-0.07, 0.27, 0.64], "S 5": [0.06, 0.11, 0.67], "S 6": [-0.08, 0.04, 0.54], "S 7": [0.03, 0.37, 0.62], "S 8": [-0.27, 0.01, 0.66], "S 9": [0.0, 0.15, 0.63], "S 10": [0.04, 0.2, 0.49], "S 11": [-0.03, 0.09, 0.59], "S 12": [0.0, 0.01, 0.68], "S 13": [-0.11, -0.11, 0.53], "S 14": [0.04, 0.07, 0.47], "S 15": [0.08, 0.07, 0.55], "Mo 16": [0.21, -0.21, 0.73], "Mo 17": [-0.79, -3.74, 9.66], "Mo 18": [0.14, 0.32, 0.28], "Mo 19": [0.1, 0.03, 0.61], "Mo 20": [0.08, 0.19, 0.73], "Mo 21": [0.26, 0.04, 0.68], "Mo 22": [0.02, 0.28, 0.43], "Mo 23": [0.02, 0.23, 0.6], "S 24": [-0.09, 0.2, 0.4], "S 25": [0.09, 0.0, 0.51], "S 26": [0.17, 0.15, 0.73], "O 27": [-2.34, -1.35, 8.12], "O 28": [-0.82, -0.13, -0.17], "O 29": [0.14, -0.05, 0.77], "O 30": [-0.07, 0.1, 0.44], "Mo 31": [0.02, 0.09, 0.51], "Mo 32": [0.0, 0.14, 0.71], "Mo 33": [-0.11, 0.21, 0.67], "Mo 34": [0.04, 0.21, 0.62], "Mo 35": [0.07, 0.13, 0.53], "Mo 36": [0.1, -0.06, 0.63], "Mo 37": [-0.13, 0.13, 0.5], "Mo 38": [-0.04, 0.04, 0.56], "S 39": [0.25, 0.92, 2.67], "S 40": [0.09, -0.02, 0.64], "O 41": [-0.06, 0.17, 0.61], "S 42": [0.22, 0.19, 0.36], "O 43": [-0.27, -0.22, 0.64], "O 44": [0.05, 0.06, 0.6], "O 45": [0.07, -0.15, 0.48], "S 46": [-0.09, 0.21, 0.57], "O 47": [0.1, 0.66, 2.15], "S 48": [-0.04, 0.25, 0.65], "O 49": [0.11, 0.42, 0.3], "O 50": [-0.37, 0.22, 0.5], "O 51": [0.0, 0.14, 0.72], "O 52": [0.1, 0.22, 0.54], "O 53": [2.15, 0.41, 1.61], "O 54": [-0.02, 2.2, 4.61], "O 55": [0.16, 0.45, 0.42]}}, "run_times": ["r²SCAN relaxation in VASP (56 atoms): 1,027 s on 16 vCPUs (AMD EPYC).", "single point in VASP (r²SCAN), 7 runs (54 to 56 atoms): 101 to 1,166 s each on 16 vCPUs (AMD EPYC, Intel Xeon).", "single points of a free atom or molecule in VASP, in several spin states (r²SCAN), 4 runs (2 atoms): 359 to 426 s each on 16 vCPUs (AMD EPYC, Intel Xeon).", "a leg of a r²SCAN trajectory in VASP, 29 runs (56 atoms): 1,763 to 5,466 s each on 16 vCPUs (AMD EPYC, Intel Xeon).", "single points in VASP (r²SCAN, r²SCAN+rVV10, PBEsol, RPBE), 2 runs (54 to 56 atoms): 144 to 446 s each on 16 vCPUs (AMD EPYC).", "single points of a free atom or molecule in VASP, in several spin states (r²SCAN, r²SCAN+rVV10, PBEsol, RPBE) (2 atoms): 466 s on 16 vCPUs (AMD EPYC).", "r²SCAN single point in VASP, with Bader's charges by critic2 (56 atoms): 128 s on 16 vCPUs (AMD EPYC).", "single points in VASP (r²SCAN, HSE06), 2 runs (54 to 56 atoms): 515 to 1,276 s each on 16 vCPUs (AMD EPYC, Intel Xeon).", "single points of a free atom or molecule in VASP, in several spin states (r²SCAN, HSE06) (2 atoms): 496 s on 16 vCPUs (Intel Xeon)."]}